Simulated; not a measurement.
{"formula": "CaAu10Sn", "space_group": "Pmmm", "property": "orbital make-up of the electronic states", "method": {"name": "r²SCAN, with Löwdin's projections of the states", "program": "our DFT code", "known_error": "In our tests on 61 crystals, our DFT code and VASP agreed within 0.05 eV on a centre and 1 point on a share nine times in ten, but another choice of orbitals often changes a share by 10 to 60% of itself, and typically moves a centre by 0.1 eV, or by 0.3 for an early metal's d and 0.7 for a metal's p."}, "notes": ["Our DFT code projects the states on free atoms' orbitals, made orthogonal by Löwdin's method, and our own script averages over energy, so counts and shares are approximate.", "A shell's centre is the mean energy of the middle 80% of its filled states, over all its element's atoms, and its marks are the means around their 10% and 90% points. Its count includes its share of the bonds, so a formally empty shell has one too.", "Energies are from the Fermi level, and states are counted down to −12 eV, or −17 for Sn 5s and Sn 5p. A shell may have gaps between its marks, so its centre is a mean and needn't be a level. Weight in a distant band can pull a mark far out, and the centre too.", "Densities of states are of both spins, and are converged to about 5%, except beside narrow peaks and in dips. Those at the Fermi level are averaged over about 0.1 eV, so beside a steep edge they take in its tail.", "The empty d shell of Ca is projected on for the shares, and not for the counts.", "The d shell of Ca is wide enough to take in part of the neighbours' states, so its weight at the Fermi level can be too high.", "These states are calculated without spin–orbit coupling, which would split Au 5d and Sn 5p."], "caution": "Some of these results are doubtful; see the notes after them.", "structure": {"cell": {"a": 4.656, "b": 5.589, "c": 9.522}, "sites": [["Ca", "1a", 0, 0, 0], ["Au", "1d", 0.5, 0, 0.5], ["Au", "1f", 0.5, 0.5, 0], ["Au", "2q", 0, 0, 0.3358], ["Au", "2r", 0, 0.5, 0.1735], ["Au", "4v", 0.5, 0.2453, 0.2444], ["Sn", "1g", 0, 0.5, 0.5]], "relaxed_in": "r²SCAN", "starting_structure": "a calculated one from the Alexandria database"}, "values": {"filled_shells": {"Au 5d": {"electrons_per_atom": 9.8, "centre_eV": -4.44, "lower_mark_eV": -6.3, "upper_mark_eV": -2.6}, "Sn 5s": {"electrons_per_atom": 1.9, "centre_eV": -6.61, "lower_mark_eV": -8.8, "upper_mark_eV": -2.4}, "Sn 5p": {"electrons_per_atom": 2.4, "centre_eV": -2.97, "lower_mark_eV": -6.5, "upper_mark_eV": -0.2}}, "states_at_the_fermi_level_per_eV_per_atom": 0.38, "mean_states_per_eV_per_atom_in_ranges_from_the_fermi_level": {"−1.5 to 0 eV": 0.29, "−0.3 to 0 eV": 0.36, "0 to 0.3 eV": 0.39, "0 to 1.5 eV": 0.36}, "shares_at_the_fermi_level_percent": {"Sn 5p": 27, "Au 5d": 24, "Ca 3d": 5, "Sn 5s": 1, "the rest": 43}, "states_at_the_fermi_level_per_eV_per_atom_of_its_element": {"Ca 3d": 0.24, "Au 5d": 0.11, "Sn 5s": 0.06, "Sn 5p": 1.23}}, "ground_state": {"method": "r²SCAN", "program": "our DFT code", "energy_above_hull_meV_per_atom": 76, "magnetic_order": "none"}, "notes_on_the_results": {"notes": ["Within 1.5 eV of the Fermi level the density of states, per eV and atom and averaged over about 0.1 eV, is highest (0.41) at +1.00 eV. Within 1.5 eV of the Fermi level it is lowest (0.21) at −1.25 eV.", "The rest of the states lies in shells that aren't named, such as most elements' outer s, or in no orbital, as between the atoms. At the Fermi level it is so large that the named shells are a poor description. Most metals' empty p shells aren't projected on, so their neighbours' counts and shares take in part of that weight."]}, "run_times": {"this_property": ["Our DFT code, r²SCAN single point with density of states, 2 runs (12 atoms, 224 k-points, 1,176-point k-mesh for the density of states): 46 to 52 s each on 16 vCPUs (Intel Xeon).", "Of these, the runs added for the analysis of the shells (methods run: r²SCAN) used 14 vCPU-minutes.", "Of these, the runs added for the analysis of the Fermi level (methods run: r²SCAN) used 12 vCPU-minutes.", "A calculation may also rest on runs that weren't added for it."]}}